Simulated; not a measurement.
{"formula": "K2MnSn3O8", "space_group": "R3m", "property": "magnetic ground state among collinear orders", "method": {"name": "r²SCAN+U (U = 1.7 eV on Mn)", "program": "dft", "known_error": "On oxides and halides with a U in our tests, it told rightly whether a magnet has a net moment or is an antiferromagnet in 158 of 184, missed measured ordered moments by 0.3 μB on average, and gave an order to 10 of 11 that really have none. Its competing phases and elements may have used any of our builds. Put on one zero, their energies agreed within 0.13 meV per atom in nine of ten, but about one magnetic run in fifty ended in another state."}, "notes": ["The moments are spins alone, and a site's is that within a sphere whose radius is about 0.4 of its atom's shortest bond.", "The values with spin–orbit coupling rest on a further run, with no atom moved and the spins started along c. All the others leave it out.", "In our tests on oxides of divalent Mn or Ni, the gap in r²SCAN with a U was mostly too narrow, by up to 1.8 eV.", "The nearest spins form triangles, whose three spins can't all be opposed. So a non-collinear order, which this search leaves out, may be lower."], "caution": "Some of these results are doubtful; see the notes after them.", "structure": {"cell": {"a": 6.365, "c": 19.548}, "sites": [["K", "3a", 0, 0, 0], ["K", "3a", 0, 0, 0.3537], ["Mn", "3a", 0, 0, 0.5187], ["Sn", "9b", 0.1659, 0.8341, 0.8327], ["O", "3a", 0, 0, 0.2218], ["O", "3a", 0, 0, 0.7772], ["O", "9b", 0.16, 0.84, 0.1144], ["O", "9b", 0.1791, 0.8209, 0.5556]], "relaxed_in": "r²SCAN+U (U = 1.7 eV on Mn)", "starting_structure": "a calculated one from the Alexandria database"}, "values": {"magnetic_order": "antiferromagnetic", "kind_of_order_is_decided_in_this_method": true, "net_moment_μB_per_formula_unit": 0.0, "site_moments_μB": {"Mn": [4.17, -4.17]}, "with_spin_orbit": {"sizes_of_spin_moments_μB": {"Mn": 4.17}}, "without_it_on_the_same_k_points": {"sizes_of_spin_moments_μB": {"Mn": 4.17}}, "list_of_orders": [{"order": "the ground state's order (spins opposed in 2/3 of the Mn–Mn pairs at 6.37 Å and 1/3 at 7.48 Å)", "energy_meV_per_magnetic_atom": -1.7}, {"order": "spins opposed in 2/3 of the Mn–Mn pairs at 6.37 Å and 2/3 at 7.48 Å", "energy_meV_per_magnetic_atom": -1.7}, {"order": "spins opposed in none of the Mn–Mn pairs at 6.37 Å and all at 7.48 Å", "energy_meV_per_magnetic_atom": 0.0}, {"order": "parallel spins", "energy_meV_per_magnetic_atom": 0}]}, "ground_state": {"method": "r²SCAN+U", "program": "dft", "energy_above_hull_meV_per_atom": 29}, "notes_on_the_results": {"notes": ["By their coarse meshes of k-points, the list's energies can be several meV off.", "Spins are opposed in 2/3 of the Mn–Mn pairs at 6.37 Å and in 1/3 at 7.48 Å. The spins form alternating (101) layers, 5.3 Å apart. With its spins parallel, the net moment is 5.00 μB per formula unit, which counts the spin outside the spheres too.", "This is the lowest state found from four collinear starts. The list's distances and energies, per Mn, are from rougher runs with fewer k-points, on the structure relaxed from parallel spins. With the full k-points, and relaxed only where that promised a gain, this state lies 1.7 meV per Mn below parallel spins. Relaxing this order promised next to no gain, so its structure is the one to which the parallel start relaxed."]}}